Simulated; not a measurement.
{"formula": "Rb3BiPu2O9", "space_group": "C2", "property": "relaxed structure and formation energy", "method": {"name": "r²SCAN+U (U = 1 eV on Pu)", "program": "dft", "known_error": "On 18 oxides and halides of Np and Pu in our tests, each left out of the fit of its elements' energies, it missed measured formation enthalpies by 0.04 eV per atom on average, but, partly against estimated enthalpies, it put some halides 0.05 to 0.27 too low."}, "notes": ["A learned potential took the relaxation's first steps, and DFT finished it. No distortion of lower symmetry was looked for, except any that an order of spins or orbitals brings, so the crystal may be unstable against one.", "The values with spin–orbit coupling rest on a further run, with no atom moved and the spins started along c. All the others leave it out. Without spin–orbit coupling, the formation energy of a compound of Pb or Bi is probably too low.", "The hull is built from a list of measured and predicted phases of these elements, in the same method. Most of those were relaxed by a learned potential and then loosely by DFT, which in a few left the potential's cell as it was.", "The energies of the metals with a U, and of O₂, F₂ and Cl₂, each have a shift that is fitted to measured formation enthalpies.", "The density takes Pu's mass number as 244.", "A label such as Rb1 counts that element's sites, in the structure's order.", "The formation energy is relative to bcc Rb, rhombohedral Bi, Pu's fitted energy and O₂'s fitted energy.", "Our list of phases has no other structure of this formula, so none was compared.", "The moments on plutonium are the spins alone, without the orbital moment, which opposes the spin and is usually as large or larger. The real moments on plutonium, and their order, may be quite different, or they may vanish.", "Plutonium has no stable isotope, so this crystal is radioactive.", "Its two gaps alone don't show whether spin–orbit coupling has inverted the bands.", "The formation energy isn't corrected for spin–orbit coupling.", "In our tests on NpO₂ and PuO₂, the gap in r²SCAN+U was 0.9 to 1.4 eV too narrow (against the measured gaps in McCleskey et al., J. Appl. Phys. 113, 013515, 2013).", "With spin–orbit coupling a gap in r²SCAN+U is usually too narrow, unless the bands are inverted, so it needn't be nearer the real one than the gap without.", "r²SCAN+U can choose the wrong magnetic order, or give one to a crystal that really has none."], "caution": "Some of these results are doubtful; see the notes after them.", "values": {"formation_energy_eV_per_atom": -2.289, "energy_above_hull_meV_per_atom": 24, "band_gap_eV": 1.33, "gap_is_direct": false, "least_direct_gap_eV": 1.38, "density_g_per_cm3": 7.15, "volume_Å3_per_atom": 16.98, "magnetic_order": "antiferromagnetic", "kind_of_order_is_decided_in_this_method": true, "net_moment_μB_per_formula_unit": 0.0, "band_gap_with_spin_orbit_eV": 1.08, "dimensions_of_bonding": 3, "is_polar": true, "nearest_neighbours_Å": {"Pu–O": 1.86, "Bi–O": 2.1, "Rb–O": 3.04}, "neighbours": {"Rb1": "12 O at 3.04 to 3.18 Å [RbO₁₂ cuboctahedron]", "Rb2": "12 O at 3.04 to 3.21 Å [RbO₁₂ cuboctahedron]", "Bi": "6 O (2 at 2.10, 2 at 2.33 and 2 at 2.78 Å)", "Pu": "6 O at 1.86 to 2.44 Å [PuO₆ octahedron, uneven bonds]", "O1": "2 Pu at 2.14 Å (180° apart) and 4 Rb (1 at 3.09, 2 at 3.17 and 1 at 3.18 Å)", "O2 and O4": "1 Bi at 2.10 to 2.33 Å, 1 Pu at 2.03 to 2.19 Å and 4 Rb at 3.04 to 3.18 Å", "O3": "1 Pu at 1.86 Å, 1 Bi at 2.78 Å and 4 Rb at 3.04 to 3.17 Å", "O5": "2 Pu at 1.93 and 2.44 Å (179° apart) and 4 Rb (2 at 3.10, 1 at 3.11 and 1 at 3.21 Å)"}, "shortest_distances_of_other_pairs_Å": {"Rb–Bi": 3.66, "Rb–Pu": 3.76}, "lowest_mixture_of_other_formulas": [{"formula": "Rb2PuO4", "space_group": "I4/mmm", "share_of_atoms": 0.467, "formation_energy_eV_per_atom": -2.441, "structure_is_from": "the Materials Project"}, {"formula": "RbBiO3", "space_group": "R-3", "share_of_atoms": 0.333, "formation_energy_eV_per_atom": -1.353, "structure_is_by_analogy": true}, {"formula": "PuO2", "space_group": "Fm-3m", "share_of_atoms": 0.2, "formation_energy_eV_per_atom": -3.613, "structure_is_from": "the Materials Project"}], "energy_above_that_mixture_meV_per_atom": 24}, "structure": {"cell": {"a": 10.682, "b": 6.266, "c": 7.613, "beta": 91.11}, "sites": [["Rb", "2a", 0, 0, 0], ["Rb", "4c", 0.1657, 0.5082, 0.6585], ["Bi", "2b", 0, 0.0323, 0.5], ["Pu", "4c", 0.1671, 0.4929, 0.1606], ["O", "2a", 0, 0.4933, 0], ["O", "4c", 0.0851, 0.2555, 0.3352], ["O", "4c", 0.0965, 0.71, 0.2919], ["O", "4c", 0.1741, 0.0054, 0.6888], ["O", "4c", 0.2418, 0.2732, 0.0201]], "relaxed_in": "r²SCAN+U (U = 1 eV on Pu)", "before_relaxation": {"source": "a calculated one from the Alexandria database", "space_group": "P-3m1", "cell": {"a": 6.165, "c": 7.578}, "sites": [["Rb", "1a", 0, 0, 0], ["Rb", "2d", "1/3", "2/3", 0.3394], ["Bi", "1b", 0, 0, 0.5], ["Pu", "2d", "1/3", "2/3", 0.8399], ["O", "3e", 0.5, 0, 0], ["O", "6i", 0.1779, 0.8221, 0.6842]]}}, "notes_on_the_results": {"notes": ["The crystal's relaxation began in space group P-3m1 with 15 atoms in the primitive cell, and didn't keep that symmetry.", "Through its 6 O, Bi shares corners with 6 Pu. Through its 6 O, Pu shares corners with 3 Bi and 3 Pu (Pu–O–Pu 179 to 180°). That count leaves out Rb.", "Occupations of the f shells' natural orbitals, out of 1 for each spin, with U = 1 eV on Pu: Pu, majority 0.99, 0.98, 0.59, 0.43, 0.27, 0.20, 0.19 and minority 0.41, 0.25, 0.19, 0.15, 0.14, 0.08, 0.00. These 5f orbitals are found without spin–orbit coupling, which would mix them, so the real states are combinations of them.", "The electrons with a U may settle in several states, and this is the lowest that a search found in this cell. The orbitals with a U have less symmetry than the starting structure, and the atoms were free to follow. An order of f orbitals can distort a crystal far more here than it really does.", "The band gap is indirect, from a point near k = (0.58, 0.14, −0.03) to a point near k = (0.91, 0.28, 0.41). The least direct gap lies at the zone-boundary point k = (1, 0, −0.5). Here k is in the reciprocal axes of the conventional cell."]}, "run_times": {"relaxation_and_ground_state": ["The learned potential PET-OMat, first guess at the structure, which DFT may not use (15 atoms): 7 s on 4 vCPUs (Intel Xeon).", "r²SCAN+U single point, 15 runs (15 atoms): from 12 s (36 k-points, light settings) to 2.7 min (36 k-points, spin-polarised) on 4 vCPUs, summing to 17 min.", "r²SCAN+U single point, 11 runs (spin-polarised): from 24 s (15 atoms, 36 k-points) to 1.7 min (15 atoms, 144 k-points) on 16 vCPUs, summing to 11 min.", "r²SCAN+U search for the lowest filling of the orbitals, 3 runs (15 atoms, spin-polarised, light settings): from 61 s (16 k-points) to 2.4 min (18 k-points) on 4 vCPUs, summing to 4.7 min.", "r²SCAN+U relaxation, 2 runs (15 atoms, spin-polarised): 1.9 min (36 k-points, 8 steps) and 21 min (100 k-points, 18 steps) on 16 vCPUs (Intel Xeon).", "r²SCAN+U single point with band energies, 4 runs (15 atoms, spin-polarised): from 17 s (36 k-points, bands at 24 k-points) to 2.9 min (144 k-points, bands at 94 k-points) on 16 vCPUs, summing to 7.5 min.", "r²SCAN+U+SOC single point with band energies, 2 runs (15 atoms, 36 k-points): 2.9 min (bands at 24 k-points) and 12 min (with a search for the band edges over many further k-points) on 16 vCPUs (Intel Xeon).", "Together these used 17 vCPU-hours."]}}